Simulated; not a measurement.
{"material": "amorphous SiO₂/largely crystalline HfO₂ with an oxide layer of 50% Be and 50% Sn", "family": "dipole layers between amorphous silica and largely crystalline hafnia", "design": {"dopant": "Sn", "codopant": "Be", "share": 50}, "added_cations_1e14_per_cm2": {"Be": 3.63, "Sn": 3.63}, "method": "Learned potentials made this structure. NEP89 quenched the two films, and PET-MAD relaxed them, and then, with every mass set to 25 u, melted the middle of the stack at 5000 K, held it at 3200 K for 4.5 ps, cooled it to 1400 K in 9 ps and then to 100 K, and relaxed it. r²SCAN at 500 eV (PAW, Γ point, dipole correction) then relaxed it for up to 12 steps, towards 0.12 eV/Å. Atoms tagged 0 stayed where the potentials put them, and those tagged 2 moved as one body. The undoped stacks' and crystalline oxides' values were calculated beforehand in the DFT code, with the same PAW files. A threshold shift is the vacuum step of a blank, which is the same stack with a layer of HfO₂, less this stack's.", "check_against_measurements": "This method missed its check: for six elements, differences between mean shifts were 0.32 V off, where 0.25 was allowed and predicting no change gives 0.44. That supports a large change's direction, and not its size. The other quantities are unchecked. No measured shift was compared for Be. No measured shift was compared for Sn.", "limits": "There is no silicon channel, gate metal or fixed charge, and the layer was put at the interface by hand. The potentials have no explicit long-range electrostatics. PET-MAD's energies favour large dipoles more than r²SCAN's do, so it probably exaggerates differences between layers. The slab's free faces can set its gap. The melt's height is fixed by an assumed volume for each oxide, which the added thickness mostly repeats.", "note": "This is one small glass. Its step scatters from glass to glass by 0.6 to 1.2 V, depending on the layer, so only the mean of many is a prediction. A state's shares are as the DFT code divides it among the atoms, and another division would give other shares.", "zero_of_the_shifts": "The blank only adds HfO₂ to HfO₂, which should shift nothing, yet its vacuum step lies 0.26 ± 0.05 V from that of the stack with no layer, for an unknown cause. So the zero of these shifts is unsure by about that much, and those from the blank were mostly more negative than the measured ones.", "threshold_shift_of_all_cells_V": {"mean": -0.002, "standard_error": 0.074, "cells": 120, "mean_from_the_stack_with_no_layer": 0.257}, "r2SCAN": {"vacuum_step_hafnia_less_silica_eV": -1.833, "slab_gap_eV": 3.338, "highest_filled_state_shares": {"O": 0.94, "Si": 0.02, "Hf": 0.02, "Be": 0.01, "Sn": 0.01}, "lowest_empty_state_shares": {"O": 0.57, "Si": 0.03, "Hf": 0.08, "Be": 0.01, "Sn": 0.31}, "threshold_shift_V": 0.464, "largest_force_left_eV_per_angstrom": 0.089, "dopants": {"Be": {"effective_coordination_number": 3.39, "oxygen_bond_angstrom": 1.586, "share_of_its_oxygens_on_Si": 0.6, "share_of_its_oxygens_on_Hf": 0.2}, "Sn": {"effective_coordination_number": 4.87, "oxygen_bond_angstrom": 2.038, "share_of_its_oxygens_on_Si": 0.42, "share_of_its_oxygens_on_Hf": 0.42}}, "Si_O_Si_bridges": 42, "oxygens_on_one_Si": 12, "O_O_bonds": 0}, "structure_from_the_learned_potentials": {"cell_angstrom": [10.5, 10.5, 28.0], "elements": "O O Si O O O O Si Si O O Si O O O Si O O Si Si Si O O Si O O O Si O O Si Si O O O O O Si Si O O O Si Si O O Si O O Si O O O O O O O O O Si O Si Si O O O O Si Si O O Si Hf O O O Hf Hf O O O Hf O Hf O Hf Hf O O Hf Hf O O O O Hf O O O O Hf Hf O Hf Hf O O O O O O O O O Hf Hf Hf Hf O O O O O Hf O O Hf O O O O Hf O O O Hf Hf O O O Hf O O O Be O O O Sn O Sn O Sn O O Sn O Be O O O Be Be O", "tags": "10001011101011000110110111110011001110110101000100010101111001010000100011221212111121222222212221121212211211221112122212211111111212221122122111111111111111111111", "positions_angstrom": [[1.321, 3.416, 10.584], [0.514, 7.755, 8.046], [7.578, 5.099, 6.084], [5.448, 2.96, 7.439], [10.405, 7.08, 14.901], [6.96, 9.418, 5.867], [1.445, 1.827, 12.877], [9.728, 6.51, 11.407], [2.844, 0.382, 9.586], [1.35, 4.02, 5.5], [10.194, 7.921, 12.07], [0.034, 3.964, 6.484], [1.497, 0.944, 10.24], [5.796, 0.192, 12.003], [3.249, 5.728, 5.73], [6.077, 6.374, 8.338], [7.47, 6.648, 5.511], [1.836, 5.863, 9.635], [0.983, 2.018, 11.318], [3.808, 7.034, 6.494], [4.317, 3.712, 11.383], [5.26, 6.598, 12.326], [5.039, 7.69, 5.666], [8.388, 1.92, 11.743], [3.879, 2.147, 11.592], [9.91, 1.819, 11.319], [7.57, 1.844, 10.322], [6.667, 6.807, 11.505], [6.71, 7.757, 7.771], [0.316, 5.029, 7.676], [7.897, 0.631, 9.26], [4.268, 0.644, 12.03], [4.504, 6.445, 7.868], [2.979, 3.756, 7.571], [8.097, 3.035, 12.789], [3.609, 10.215, 10.876], [0.434, 5.468, 11.903], [4.164, 3.02, 8.396], [1.668, 4.942, 10.982], [0.073, 2.24, 18.101], [4.05, 3.232, 5.248], [2.633, 7.513, 12.966], [5.555, 2.891, 5.832], [10.459, 5.499, 15.242], [9.461, 0.794, 8.678], [3.743, 1.508, 8.804], [9.966, 0.881, 7.149], [7.772, 9.814, 10.182], [0.534, 10.145, 6.836], [2.902, 4.169, 5.98], [2.411, 9.718, 8.576], [6.256, 6.455, 9.954], [6.595, 4.036, 5.32], [9.816, 6.382, 9.767], [0.008, 2.388, 6.872], [8.162, 0.354, 12.507], [8.151, 6.133, 11.755], [3.102, 4.767, 11.74], [6.978, 8.328, 12.017], [0.559, 6.25, 8.687], [9.084, 4.483, 5.919], [7.13, 9.844, 11.66], [1.488, 8.949, 7.49], [4.569, 3.822, 9.768], [8.576, 0.774, 6.339], [6.12, 1.372, 5.657], [6.996, 5.216, 7.62], [7.029, 0.372, 6.593], [4.149, 7.093, 13.445], [2.605, 8.134, 6.604], [6.599, 0.377, 8.218], [6.583, 7.89, 6.147], [1.802, 1.717, 17.246], [3.075, 5.409, 19.131], [6.56, 5.427, 22.744], [1.641, 0.179, 20.938], [4.251, 3.61, 18.503], [2.752, 8.926, 21.22], [8.145, 5.431, 19.084], [9.418, 3.677, 20.74], [2.56, 3.653, 17.337], [1.672, 5.548, 17.595], [8.15, 0.372, 17.087], [9.407, 3.814, 18.593], [4.118, 1.929, 22.709], [1.953, 8.853, 17.27], [0.166, 0.176, 22.326], [4.171, 0.18, 20.744], [9.366, 1.929, 22.7], [2.755, 1.929, 21.229], [8.002, 5.426, 21.216], [9.365, 5.432, 22.696], [6.562, 8.922, 22.745], [7.681, 9.141, 15.173], [1.309, 1.927, 22.752], [5.417, 0.173, 22.329], [4.168, 3.676, 20.745], [3.06, 8.951, 19.037], [8.581, 8.945, 18.903], [6.887, 3.674, 20.938], [4.522, 7.136, 18.589], [5.415, 7.174, 22.323], [4.012, 5.739, 14.401], [5.416, 3.675, 22.33], [8.004, 1.926, 21.222], [0.666, 10.361, 17.731], [3.408, 3.341, 14.326], [1.638, 3.677, 20.939], [5.49, 5.283, 18.497], [3.19, 0.136, 17.008], [9.416, 7.176, 20.733], [6.888, 0.175, 20.935], [0.307, 5.292, 19.126], [8.212, 7.089, 17.068], [6.818, 2.042, 16.946], [0.163, 3.677, 22.328], [7.102, 8.849, 17.067], [2.752, 5.428, 21.223], [1.308, 5.429, 22.746], [9.42, 0.18, 20.738], [2.246, 8.994, 15.272], [4.166, 7.174, 20.739], [6.561, 1.923, 22.749], [4.503, 0.081, 18.634], [10.494, 10.093, 14.087], [2.997, 1.798, 19.043], [9.436, 0.4, 18.616], [5.505, 1.862, 18.547], [7.942, 3.672, 17.153], [4.858, 8.349, 14.207], [1.727, 1.54, 15.271], [0.163, 7.176, 22.32], [0.631, 7.498, 17.759], [1.635, 7.177, 20.928], [4.118, 8.925, 22.695], [8.002, 8.926, 21.215], [6.889, 5.515, 16.959], [10.132, 5.189, 16.857], [6.886, 7.176, 20.927], [1.31, 8.924, 22.745], [9.463, 6.962, 18.639], [9.367, 8.927, 22.69], [4.116, 5.429, 22.7], [3.066, 7.063, 17.196], [2.623, 1.996, 14.021], [9.658, 4.542, 14.314], [8.268, 2.006, 19.144], [9.664, 1.878, 14.575], [4.114, 9.874, 15.172], [5.531, 10.275, 16.591], [0.867, 8.301, 13.68], [6.88, 1.686, 15.012], [8.445, 0.319, 14.612], [6.752, 5.188, 15.04], [5.744, 7.291, 16.938], [5.338, 4.03, 14.396], [3.75, 0.639, 13.622], [9.076, 3.226, 13.958], [1.59, 5.205, 15.406], [5.291, 3.486, 16.547], [5.69, 8.956, 18.835], [2.814, 4.764, 14.618], [0.551, 1.144, 14.204], [5.537, 3.915, 12.408]]}, "structure_after_r2SCAN": {"cell_angstrom": [10.5, 10.5, 28.0], "elements": "O O Si O O O O Si Si O O Si O O O Si O O Si Si Si O O Si O O O Si O O Si Si O O O O O Si Si O O O Si Si O O Si O O Si O O O O O O O O O Si O Si Si O O O O Si Si O O Si Hf O O O Hf Hf O O O Hf O Hf O Hf Hf O O Hf Hf O O O O Hf O O O O Hf Hf O Hf Hf O O O O O O O O O Hf Hf Hf Hf O O O O O Hf O O Hf O O O O Hf O O O Hf Hf O O O Hf O O O Be O O O Sn O Sn O Sn O O Sn O Be O O O Be Be O", "tags": "10001011101011000110110111110011001110110101000100010101111001010000100011221212111121222222212221121212211211221112122212211111111212221122122111111111111111111111", "positions_angstrom": [[1.4, 3.39, 10.503], [0.514, 7.755, 8.046], [7.578, 5.099, 6.084], [5.448, 2.96, 7.439], [10.591, 6.912, 14.767], [6.96, 9.418, 5.867], [1.529, 1.761, 12.786], [9.777, 6.443, 11.383], [2.848, 0.377, 9.569], [1.35, 4.02, 5.5], [10.262, 7.864, 12.005], [0.034, 3.964, 6.484], [1.482, 0.905, 10.209], [5.881, 0.097, 11.89], [3.249, 5.728, 5.73], [6.077, 6.374, 8.338], [7.47, 6.648, 5.511], [1.859, 5.871, 9.613], [1.008, 2.017, 11.262], [3.808, 7.034, 6.494], [4.365, 3.666, 11.326], [5.356, 6.481, 12.252], [5.039, 7.69, 5.666], [8.398, 1.864, 11.723], [3.977, 2.086, 11.519], [9.925, 1.929, 11.311], [7.574, 1.783, 10.315], [6.758, 6.722, 11.472], [6.71, 7.757, 7.771], [0.316, 5.029, 7.676], [7.908, 0.596, 9.234], [4.366, 0.578, 11.926], [4.504, 6.445, 7.868], [2.979, 3.756, 7.571], [8.042, 2.904, 12.831], [3.636, 10.17, 10.816], [0.496, 5.419, 11.855], [4.164, 3.02, 8.396], [1.731, 4.912, 10.933], [0.242, 1.991, 17.882], [4.05, 3.232, 5.248], [2.748, 7.345, 12.863], [5.555, 2.891, 5.832], [10.628, 5.321, 15.049], [9.461, 0.794, 8.678], [3.743, 1.508, 8.804], [9.966, 0.881, 7.149], [7.837, 9.733, 10.089], [0.534, 10.145, 6.836], [2.902, 4.169, 5.98], [2.411, 9.718, 8.576], [6.326, 6.41, 9.931], [6.595, 4.036, 5.32], [9.818, 6.344, 9.749], [0.008, 2.388, 6.872], [8.264, 0.254, 12.402], [8.222, 6.034, 11.752], [3.144, 4.702, 11.727], [7.072, 8.247, 11.962], [0.559, 6.25, 8.687], [9.084, 4.483, 5.919], [7.219, 9.752, 11.57], [1.488, 8.949, 7.49], [4.587, 3.844, 9.728], [8.576, 0.774, 6.339], [6.12, 1.372, 5.657], [6.996, 5.216, 7.62], [7.029, 0.372, 6.593], [4.255, 6.94, 13.368], [2.605, 8.134, 6.604], [6.599, 0.377, 8.218], [6.583, 7.89, 6.147], [1.985, 1.499, 17.084], [3.279, 5.186, 18.895], [6.77, 5.178, 22.501], [1.852, -0.07, 20.695], [4.451, 3.381, 18.28], [2.962, 8.677, 20.977], [8.339, 5.184, 18.842], [9.628, 3.428, 20.497], [2.756, 3.426, 17.129], [1.87, 5.323, 17.376], [8.397, 0.132, 16.818], [9.606, 3.573, 18.352], [4.328, 1.68, 22.466], [2.142, 8.615, 17.064], [0.376, -0.074, 22.083], [4.382, -0.07, 20.501], [9.577, 1.679, 22.457], [2.965, 1.68, 20.986], [8.212, 5.177, 20.974], [9.575, 5.182, 22.453], [6.772, 8.673, 22.502], [7.844, 8.906, 14.952], [1.519, 1.678, 22.51], [5.627, -0.076, 22.086], [4.379, 3.427, 20.502], [3.273, 8.721, 18.803], [8.772, 8.704, 18.657], [7.098, 3.425, 20.695], [4.723, 6.898, 18.356], [5.626, 6.925, 22.08], [4.176, 5.576, 14.311], [5.626, 3.426, 22.087], [8.214, 1.677, 20.979], [0.892, 10.126, 17.582], [3.583, 3.173, 14.187], [1.849, 3.428, 20.696], [5.692, 5.045, 18.299], [3.39, -0.07, 16.801], [9.626, 6.926, 20.49], [7.098, -0.074, 20.692], [0.51, 5.043, 18.904], [8.415, 6.846, 16.825], [7.02, 1.796, 16.783], [0.374, 3.428, 22.085], [7.296, 8.584, 16.828], [2.962, 5.179, 20.98], [1.518, 5.18, 22.504], [9.63, -0.069, 20.495], [2.387, 8.857, 15.082], [4.376, 6.925, 20.496], [6.771, 1.674, 22.506], [4.722, -0.166, 18.418], [10.632, 9.97, 13.973], [3.198, 1.563, 18.831], [9.639, 0.152, 18.382], [5.696, 1.626, 18.353], [8.149, 3.427, 16.908], [4.984, 8.199, 14.111], [1.866, 1.377, 15.13], [0.374, 6.927, 22.077], [0.84, 7.264, 17.57], [1.845, 6.928, 20.685], [4.329, 8.675, 22.452], [8.212, 8.676, 20.972], [7.095, 5.275, 16.769], [10.299, 4.984, 16.664], [7.096, 6.927, 20.684], [1.52, 8.674, 22.502], [9.659, 6.715, 18.393], [9.578, 8.678, 22.447], [4.327, 5.18, 22.457], [3.266, 6.844, 16.963], [2.749, 1.866, 13.888], [9.83, 4.377, 14.11], [8.44, 1.753, 18.888], [9.774, 1.738, 14.469], [4.267, 9.747, 15.009], [5.723, 10.043, 16.427], [1.002, 8.174, 13.554], [6.989, 1.402, 14.865], [8.616, 0.121, 14.491], [6.956, 4.974, 14.855], [5.945, 7.039, 16.725], [5.515, 3.851, 14.243], [3.861, 0.529, 13.511], [9.154, 3.077, 13.889], [1.75, 5.001, 15.214], [5.497, 3.266, 16.367], [5.902, 8.708, 18.625], [2.989, 4.587, 14.441], [0.667, 1.038, 14.085], [5.642, 3.856, 12.265]]}, "run_times": ["melt and quench of 2 cells with the learned potential PET-MAD, 64 runs (164 atoms): 2,167 to 7,486 s each on 4 vCPUs (AMD EPYC, Intel Xeon).", "r²SCAN relaxation, 128 runs (164 atoms): 135 to 988 s each on 16 vCPUs (AMD EPYC, Intel Xeon).", "HSE06 single point, 4 runs (164 atoms): 730 to 1,393 s each on 16 vCPUs (AMD EPYC, Intel Xeon)."]}